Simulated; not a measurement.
{"formula": "Ag2Au5Al2", "space_group": "C2/m", "property": "orbital make-up of the electronic states", "method": {"name": "r²SCAN, with Löwdin's projections of the states", "program": "our DFT code", "known_error": "In our tests on 61 crystals, our DFT code and VASP agreed within 0.05 eV on a centre and 1 point on a share nine times in ten, but another choice of orbitals often changes a share by 10 to 60% of itself, and typically moves a centre by 0.1 eV, or by 0.3 for an early metal's d and 0.7 for a metal's p."}, "notes": ["Our DFT code projects the states on free atoms' orbitals, made orthogonal by Löwdin's method, and our own script averages over energy, so counts and shares are approximate.", "A shell's centre is the mean energy of the middle 80% of its filled states, over all its element's atoms, and its marks are the means around their 10% and 90% points. Its count includes its share of the bonds, so a formally empty shell has one too.", "Energies are from the Fermi level, and states are counted down to −12 eV, or −17 for Al 3p. A shell may have gaps between its marks, so its centre is a mean and needn't be a level. Weight in a distant band can pull a mark far out, and the centre too.", "Densities of states are of both spins, and are converged to about 5%, except beside narrow peaks and in dips. Those at the Fermi level are averaged over about 0.1 eV, so beside a steep edge they take in its tail.", "These states are calculated without spin–orbit coupling, which would split Au 5d."], "caution": "Some of these results are doubtful; see the notes after them.", "values": {"filled_shells": {"Ag 4d": {"electrons_per_atom": 9.8, "centre_eV": -4.89, "lower_mark_eV": -6.5, "upper_mark_eV": -3.3}, "Au 5d": {"electrons_per_atom": 9.7, "centre_eV": -4.9, "lower_mark_eV": -6.6, "upper_mark_eV": -3.2}, "Al 3p": {"electrons_per_atom": 2.5, "centre_eV": -4.25, "lower_mark_eV": -7.6, "upper_mark_eV": -0.6}}, "states_at_the_fermi_level_per_eV_per_atom": 0.28, "mean_states_per_eV_per_atom_in_ranges_from_the_fermi_level": {"−1.5 to 0 eV": 0.29, "−0.3 to 0 eV": 0.28, "0 to 0.3 eV": 0.25, "0 to 1.5 eV": 0.26}, "shares_at_the_fermi_level_percent": {"Al 3p": 36, "Au 5d": 17, "Ag 4d": 4, "the rest": 43}, "states_at_the_fermi_level_per_eV_per_atom_of_its_element": {"Ag 4d": 0.055, "Au 5d": 0.083, "Al 3p": 0.45}}, "structure": {"cell": {"a": 13.959, "b": 4.32, "c": 5.481, "beta": 109.74}, "sites": [["Ag", "4i", 0.2115, 0, 0.3007], ["Au", "2a", 0, 0, 0], ["Au", "4i", 0.1604, 0, 0.7571], ["Au", "4i", 0.4213, 0, 0.6111], ["Al", "4i", 0.3869, 0, 0.0564]], "relaxed_in": "r²SCAN", "starting_structure": "a calculated one from the Alexandria database"}, "ground_state": {"method": "r²SCAN", "program": "our DFT code", "energy_above_hull_meV_per_atom": 32, "magnetic_order": "none"}, "notes_on_the_results": {"notes": ["Within 1.5 eV of the Fermi level the density of states, per eV and atom and averaged over about 0.1 eV, is highest (0.32) at −1.25 eV. Within 1.5 eV of the Fermi level it is lowest (0.23) at +0.50 eV.", "The rest of the states lies in shells that aren't named, such as most elements' outer s, or in no orbital, as between the atoms. At the Fermi level it is so large that the named shells are a poor description. Most metals' empty p shells aren't projected on, so their neighbours' counts and shares take in part of that weight."]}, "run_times": {"this_property": ["Our DFT code, r²SCAN single point with density of states (9 atoms, 567 k-points, 3,328-point k-mesh for the density of states): 50 s on 16 vCPUs (AMD EPYC)."]}}